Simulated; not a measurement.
{"formula": "CaHfS3", "space_group": "Pnma", "property": "point defect", "of": {"defect": "Al on Hf's site"}, "method": {"name": "HSE06 supercell at one k-point, with the atoms held where r²SCAN left them after a search in PBEsol, and corrected for its size", "program": "VASP 6.6.1, with our DFT code for the band gap and the permittivities, and pydefect 0.10.1 for the correction", "known_error": "Only two deep acceptors' levels were checked, which were 0.06 and 0.13 eV deeper than measured."}, "notes": ["Charges from +3 to −1 were calculated, in a supercell of 60 atoms whose images lie 9.6 Å apart. There, at one mean-value k-point, away from Γ, VASP relaxed 18 defect structures with PBEsol, and then, with r²SCAN, the best at each charge that the defect held. A relaxation stops, often at its first step in the second functional, once it is predicted to gain under 4 meV more in the first or 8 meV in the second, and that gain is counted. One that runs out of steps may have up to 50 meV left. The size correction (after Kumagai and Oba) uses a static permittivity of 32 to 34 by axis.", "This Al has no valence electron left to give once the defect's charge is −1, so at +3 the further holes are on the host's atoms. Only the nearest neighbours are listed, so longer bonds may be left out.", "The remaining notes are on the crystal's structure and ground state.", "The gap in r²SCAN is typically 20 to 30% too narrow, by our tests."], "caution": "Some of these results are doubtful; see the notes after them.", "values": {"host_band_gap_eV": 2.34, "stable_charges": null, "transition_levels": [{"charges": "+3/-1", "above_valence_band_eV": null, "below_conduction_band_eV": null}]}, "structure": {"cell": {"a": 6.999, "b": 9.562, "c": 6.533}, "sites": [["Ca", "4c", 0.0908, 0.25, 0.4681], ["Hf", "4a", 0, 0, 0], ["S", "4c", 0.4672, 0.25, 0.622], ["S", "8d", 0.1911, 0.5616, 0.6841]], "relaxed_in": "r²SCAN", "starting_structure": "a calculated one from the Materials Project"}, "ground_state": {"method": "r²SCAN", "program": "our DFT code", "energy_above_hull_meV_per_atom": 30, "magnetic_order": "none"}, "notes_on_the_results": {"notes": ["VASP then ran HSE06 on four of the defect's structures and on the perfect cell, with the atoms held. Those are the states that were stable in r²SCAN or might become so, and the hybrid hasn't tested any other charge. The valence-band top is the perfect cell's highest level, moved by r²SCAN's step from its k-point to the true top, and the gap of 2.3 eV is HSE06's by our DFT code. These values leave out spin–orbit coupling, which narrows the ground state's gap by 0.06 eV.", "As the Fermi level rises through the gap, the defect's charge seems to go from +3 to −1. (+3/−1) isn't settled: at a charge of +2, its electron might trap itself in so polar a crystal, and no distortion that would trap it was calculated. Whatever that state's energy, the charges +3 and +1 cross 0.79 eV above the valence-band top and 1.55 eV below the conduction-band bottom. The charge of −1 may not be stable at all, since the state at a charge of +2 may lie lower.", "Counting from the valence-band top, the study from r²SCAN's energies, in the same gap, has (+3/−1) unsettled at 0.51 eV.", "At a charge of −1, it has 6 S at 2.45 to 2.50 Å, where Hf had 6 S at 2.53 Å. At a charge of +3, it has 4 S at 2.18 to 2.33 Å, where Hf had 6 S at 2.53 Å (of which 2 S are now 3.19 to 3.33 Å away), and lies 0.9 Å off the site, and one S atom has moved 2.1 Å off its site, and two S have formed a bond of 2.07 Å.", "These further numbers aren't settled. By HSE06's own states, at +3, +1, 0 and −1, (+3/−1) lies 0.62 eV above the valence-band top."]}, "run_times": {"this_property": ["Our DFT code, r²SCAN single point (20 atoms, 24 k-points): 15 s on 4 vCPUs (AMD EPYC).", "Our DFT code, HSE06 single point with band energies (20 atoms, 24 k-points, bands at 4 k-points): 3.3 min on 16 vCPUs (AMD EPYC).", "Our DFT code, r²SCAN single point with band energies (20 atoms, 54 k-points, bands at 4 k-points): 21 s on 4 vCPUs (AMD EPYC).", "Our DFT code, r²SCAN DFPT Γ-point phonons, permittivity and Born charges with their ground state (20 atoms, 36 k-points, further k-points of its own for the field's response): 2.5 min on 16 vCPUs (AMD EPYC).", "pydefect, finite-size charge corrections, 29 runs: 2 to 4 s each on 4 vCPUs (AMD EPYC), summing to 81 s.", "Its runs, timed or not, include those on the perfect crystal, and the semilocal search for the defect's structures."]}}